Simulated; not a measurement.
{"formula": "YCu2Ga2", "space_group": "P4/nmm", "property": "relaxed structure and formation energy", "method": {"name": "r²SCAN", "program": "dft", "known_error": "On alloys and other crystals with few anions or none in our tests, it missed measured formation enthalpies by 0.05 eV per atom and volumes by 1.5% on average. Its competing phases and elements may have used any of our builds. Put on one zero, their energies agreed within 0.13 meV per atom in nine of ten, but about one magnetic run in fifty ended in another state."}, "notes": ["A learned potential took the relaxation's first steps, and DFT finished it. No distortion of lower symmetry was looked for, except any that an order of spins or orbitals brings, so the crystal may be unstable against one.", "The hull is built from a list of measured and predicted phases of these elements, in the same method. Most of those were relaxed by a learned potential and then loosely by DFT, which in a few left the potential's cell as it was.", "In our tests the cohesive energies of 22 transition metals missed by 0.4 eV per atom on average, and a compound carries its elements' errors in proportion.", "The states at the Fermi level are averaged over about 0.1 eV.", "A label such as Cu1 counts that element's sites, in the structure's order.", "The formation energy is relative to hcp Y (ferromagnetic in r²SCAN, unlike the real metal; the moments lower that metal by about 40 meV per Y atom), fcc Cu and α-Ga.", "Our list of phases has no other structure of this formula, so none was compared."], "structure": {"origin_choice": 2, "cell": {"a": 4.084, "c": 10.061}, "sites": [["Y", "2c", 0.25, 0.25, 0.2471], ["Cu", "2a", 0.75, 0.25, 0], ["Cu", "2c", 0.25, 0.25, 0.6347], ["Ga", "2b", 0.75, 0.25, 0.5], ["Ga", "2c", 0.25, 0.25, 0.8702]], "relaxed_in": "r²SCAN", "before_relaxation": {"source": "a calculated one from the Alexandria database", "space_group": "P4/nmm", "origin_choice": 2, "cell": {"a": 4.129, "c": 10.13}, "sites": [["Y", "2c", 0.25, 0.25, 0.2461], ["Cu", "2a", 0.75, 0.25, 0], ["Cu", "2c", 0.25, 0.25, 0.6348], ["Ga", "2b", 0.75, 0.25, 0.5], ["Ga", "2c", 0.25, 0.25, 0.8693]]}}, "values": {"formation_energy_eV_per_atom": -0.487, "energy_above_hull_meV_per_atom": 1, "cohesive_energy_eV_per_atom": 4.0, "band_gap_eV": 0.0, "states_at_fermi_level_per_eV_per_atom": 0.45, "unenhanced_sommerfeld_coefficient_mJ_per_K2_per_mol_of_atoms": 1.07, "density_g_per_cm3": 7.03, "volume_Å3_per_atom": 16.78, "magnetic_order": "none", "dimensions_of_bonding": 3, "is_polar": false, "nearest_neighbours_Å": {"Cu–Ga": 2.37, "Y–Ga": 3.12}, "neighbours": {"Y": "8 Ga (4 at 3.12 and 4 at 3.26 Å) and 8 Cu (4 at 3.12 and 4 at 3.22 Å)", "Cu1": "4 Ga at 2.42 Å, 4 Cu at 2.89 Å and 4 Y at 3.22 Å [distorted cuboctahedron]", "Cu2": "5 Ga (1 at 2.37 and 4 at 2.45 Å) and 4 Y at 3.12 Å", "Ga1": "4 Cu at 2.45 Å, 4 Ga at 2.89 Å and 4 Y at 3.26 Å [distorted cuboctahedron]", "Ga2": "5 Cu (1 at 2.37 and 4 at 2.42 Å) and 4 Y at 3.12 Å"}, "lowest_mixture_of_other_formulas": [{"formula": "YCu3Ga2", "space_group": "Cmmm", "share_of_atoms": 0.6, "formation_energy_eV_per_atom": -0.417, "structure_is_by_analogy": true}, {"formula": "YCuGa2", "space_group": "Cmcm", "share_of_atoms": 0.4, "formation_energy_eV_per_atom": -0.596, "structure_is_by_analogy": true}], "energy_above_that_mixture_meV_per_atom": 1}, "notes_on_the_results": {"notes": ["The relaxed crystal is itself among the listed phases, one from Alexandria.", "No lower state came from starting with parallel or opposed spins."]}, "run_times": {"relaxation_and_ground_state": ["The learned potential PET-MAD, first guess at the structure, which DFT may not use (10 atoms): 12 s on 4 vCPUs (AMD EPYC).", "r²SCAN single point, 12 runs: from 5 s (10 atoms, 216 k-points, light settings) to 58 s (20 atoms, 108 k-points, spin-polarised, light settings) on 4 vCPUs, summing to 5.2 min.", "r²SCAN relaxation, 2 runs (10 atoms): 36 s (256 k-points, 9 steps) and 2.6 min (576 k-points, 5 steps) on 4 vCPUs.", "r²SCAN single point with band energies (10 atoms, 256 k-points, bands at 148 k-points): 38 s on 4 vCPUs (Intel Xeon Platinum 8488C).", "Together these used 37 vCPU-minutes."]}}